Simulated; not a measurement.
{"formula": "ScPoBr", "space_group": "Pmmn", "property": "Bader charges", "method": {"name": "r²SCAN+rVV10, with Bader's analysis of the density", "program": "our DFT code", "known_error": "In our tests on over 100 crystals, our DFT code's and VASP's mean charges of an element differed by 0.01 e in the median, and by about 0.3 e at most, in perchlorates, where our DFT code's match a calculation with all the electrons."}, "notes": ["A Bader charge is not an oxidation state: in a salt it's usually smaller, and in an alloy it also counts how the atoms share the space.", "Our own script averages the atoms' charges, and gives any maximum of the density on a bond between two like atoms of a non-metal or metalloid to those atoms.", "The values leave out spin–orbit coupling.", "The remaining notes are on the crystal's structure and ground state.", "Nearly all the compounds of Po from which the hull is built are copies of like elements' compounds, so a missing competing phase is likelier than usual.", "The ground state's two gaps alone don't show whether spin–orbit coupling has inverted the bands.", "Without spin–orbit coupling, the gap in r²SCAN+rVV10 of a compound of Pb, Bi or Po can be far wider than the real one, as it is in PbTe and Bi₂Te₃.", "With spin–orbit coupling a gap in r²SCAN+rVV10 is usually too narrow, unless the bands are inverted, so it needn't be nearer the real one than the gap without."], "values": {"mean_charges_e": {"Sc": 1.72, "Po": -1.02, "Br": -0.7}, "mean_basin_volumes_Å3": {"Sc": 11.8, "Po": 44.3, "Br": 38.8}}, "structure": {"origin_choice": 2, "cell": {"a": 3.989, "b": 5.972, "c": 7.976}, "sites": [["Sc", "2a", 0.25, 0.25, 0.1394], ["Po", "2b", 0.25, 0.75, 0.1406], ["Br", "2b", 0.25, 0.75, 0.6371]], "relaxed_in": "r²SCAN+rVV10", "starting_structure": "a guess, made by putting other elements into another crystal's structure, with its cell estimated from like compounds, by learned potentials and a fit to DFT's volumes"}, "ground_state": {"method": "r²SCAN+rVV10", "program": "our DFT code", "energy_above_hull_meV_per_atom": 32, "magnetic_order": "none"}, "run_times": {"this_property": ["Our DFT code, r²SCAN+rVV10 single point with Bader charges (6 atoms, 210 k-points): 38 s on 4 vCPUs (Intel Xeon)."]}}